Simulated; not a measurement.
{"formula": "V15WFe4", "space_group": "P4/mmm", "property": "magnetocrystalline anisotropy and orbital moments", "method": {"name": "r²SCAN with spin–orbit coupling, in the projected form, by second variation, summed by tetrahedra, without the spins' canting", "program": "dft", "known_error": "On 20 ferromagnetic metals in our tests, given their measured structures and orders, it had the measured easy direction for 16 and the anisotropy constant within a factor of two for 10, but another order can reverse its sign. r²SCAN has no unique form for spins that can tilt. On 60 random magnets with small cells, in the DFT code but with smearing, older PAW data and coarser k-meshes, the spin–orbit part in its multicollinear form, which we trust less, differed from the projected form's by a median of 21%, and had the other sign for 6."}, "notes": ["With so heavy an element, second variation can be a third off a self-consistent result.", "The anisotropy is for 0 K, and includes the dipolar energy. We haven't tested the orbital moments against measurements.", "The remaining notes are on the crystal's structure and ground state.", "r²SCAN puts the magnetic metals Cr, Fe and Co too low in energy beside many of their compounds, so one that has been made can seem unstable, most of all where that element is among its competing phases.", "r²SCAN can give a metal moments that are too large, or that the real one lacks, and can choose the wrong order."], "structure": {"cell": {"a": 4.174, "c": 14.848}, "sites": [["V", "1a", 0, 0, 0], ["V", "2e", 0, 0.5, 0.5], ["V", "2g", 0, 0, 0.2028], ["V", "2g", 0, 0, 0.4013], ["V", "4i", 0, 0.5, 0.1044], ["V", "4i", 0, 0.5, 0.3017], ["W", "1c", 0.5, 0.5, 0], ["Fe", "2h", 0.5, 0.5, 0.2027], ["Fe", "2h", 0.5, 0.5, 0.4005]], "relaxed_in": "r²SCAN", "starting_structure": "a calculated one from the Alexandria database"}, "values": {"anisotropy_constant_MJ_per_m3": -0.54, "anisotropy_energy_meV_per_magnetic_atom": -0.062, "easy_plane_at_right_angles_to": "c", "direction_is_clear_of_the_k_point_error": true, "orbital_moments_μB": {"spins along c": {"V1": -0.004, "V2": -0.021, "V3": -0.006, "V4": -0.007, "V5": -0.02, "V6": -0.022, "W": 0.002, "Fe1": 0.042, "Fe2": 0.039}, "spins along a": {"V1": -0.013, "V2": -0.02, "V3": -0.004, "V4": -0.007, "V5": -0.023, "V6": -0.021, "W": -0.001, "Fe1": 0.044, "Fe2": 0.04}}}, "ground_state": {"method": "r²SCAN", "program": "dft", "energy_above_hull_meV_per_atom": 25, "magnetic_order": "ferrimagnetic"}, "notes_on_the_results": {"notes": ["In the calculated order, spins are opposed in all of the V2–V4 pairs at 2.55 Å and in all of the Fe2–V6 pairs at 2.55 Å. An element's sites are numbered as they come in the structure. The real crystal's pattern can be another.", "Spin–orbit coupling is added to the collinear state by second variation. In r²SCAN the spin moments within atomic spheres are V1 −0.42, V2 −1.04, V3 0.63, V4 0.79, V5 −0.42, V6 −1.02, W 0.10, Fe1 1.84, Fe2 2.02 μB. The magnetic atoms are taken to be those of V2, V3, V4, V6, Fe1 and Fe2.", "The spins lie in the plane at right angles to c. Along c they cost 0.062 meV per magnetic atom more, so K = −0.54 MJ/m³, to within about 0.05 from the k-points and how they are summed.", "In meV per magnetic atom, the energy along a less that along c is made of −0.056 from spin–orbit coupling in second variation with smearing, −0.006 from removing the smearing and −0.001 from the dipolar fields between the atoms (without a sample's shape). Half the change in each element's spin–orbit energy is V −0.005, W −0.036, Fe −0.010. That splits what two elements cause together equally between them, and would add up to the first part if second order were exact.", "Orbital moments are means over a site's atoms, projected on orthogonalised (Löwdin) atomic orbitals, in second variation, and positive where parallel to the atom's spin.", "The dipolar part is summed over the spin density of the run without spin–orbit coupling. It leaves out each atom's field on itself, taking an atom to be all the points that lie nearest to it.", "In its projected form, r²SCAN sees the spin density only along the direction that is being tested, so a tilt of the spins away from that direction has no exchange field. Symmetry lets the spins cant when they lie along some of these directions. The projected form leaves out the energy of that canting, which can exceed the whole anisotropy, and reverse its sign.", "The finest k-mesh has 6,561 points. The directions' energies are summed on it by tetrahedra, which have no smearing but converge more slowly with the k-mesh. The density, the spin and orbital moments and the elements' shares have a Gaussian smearing of 0.1 eV. The PAW data and the cutoff, of 561 eV, are the defaults of the DFT code."]}, "run_times": {"this_property": ["r²SCAN single point (20 atoms, 243 k-points, spin-polarised): 51 s on 8 vCPUs (Intel Xeon).", "NumPy and SciPy, dipolar sum over the spin density: 11 s on 8 vCPUs (Intel Xeon).", "r²SCAN single point with force-theorem magnetic anisotropy, continued from the converged state, 2 runs (20 atoms, 243 k-points, spin-polarised): 9.0 min (1,944-point k-mesh for the non-self-consistent bands) and 17 min (6,561-point k-mesh for the non-self-consistent bands) on 8 vCPUs (Intel Xeon).", "Together these used 3.6 vCPU-hours."]}}